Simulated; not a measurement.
{"formula": "Mn2NiPd6", "space_group": "Fmmm", "property": "orbital make-up of the electronic states", "method": {"name": "r²SCAN, with Löwdin's projections of the states", "program": "our DFT code", "known_error": "In our tests on 61 crystals, our DFT code and VASP agreed within 0.05 eV on a centre and 1 point on a share nine times in ten, but another choice of orbitals often changes a share by 10 to 60% of itself, and typically moves a centre by 0.1 eV, or by 0.3 for an early metal's d and 0.7 for a metal's p."}, "notes": ["Our DFT code projects the states on free atoms' orbitals, made orthogonal by Löwdin's method, and our own script averages over energy, so counts and shares are approximate.", "A shell's centre is the mean energy of the middle 80% of its filled states, over all its element's atoms, and its marks are the means around their 10% and 90% points. Its count includes its share of the bonds, so a formally empty shell has one too.", "Energies are from the Fermi level, and states are counted down to −12 eV. A shell may have gaps between its marks, so its centre is a mean and needn't be a level. Weight in a distant band can pull a mark far out, and the centre too.", "Densities of states are of both spins, and are converged to about 5%, except beside narrow peaks and in dips. Those at the Fermi level are averaged over about 0.1 eV, so beside a steep edge they take in its tail.", "The rest of the states lies in shells that aren't named, such as most elements' outer s, or in no orbital, as between the atoms. Most metals' empty p shells aren't projected on, so their neighbours' counts and shares take in part of that weight.", "The remaining notes are on the crystal's structure and ground state.", "r²SCAN can give a metal moments that are too large, or that the real one lacks, and can choose the wrong order."], "caution": "The crystal's structure or ground state is in some doubt; see the notes after the results.", "structure": {"cell": {"a": 3.909, "b": 11.243, "c": 11.77}, "sites": [["Mn", "8i", 0, 0, 0.3387], ["Ni", "4a", 0, 0, 0], ["Pd", "8h", 0, 0.3392, 0], ["Pd", "16m", 0, 0.1595, 0.1664]], "relaxed_in": "r²SCAN", "starting_structure": "a calculated one from the Alexandria database"}, "values": {"filled_shells": {"Mn 3d": {"electrons_per_atom": 5.5, "centre_eV": -2.94, "lower_mark_eV": -4.7, "upper_mark_eV": -1.0}, "Ni 3d": {"electrons_per_atom": 8.7, "centre_eV": -1.75, "lower_mark_eV": -3.8, "upper_mark_eV": -0.4}, "Pd 4d": {"electrons_per_atom": 9.4, "centre_eV": -2.74, "lower_mark_eV": -4.7, "upper_mark_eV": -0.8}}, "states_at_the_fermi_level_per_eV_per_atom": 0.68, "mean_states_per_eV_per_atom_in_ranges_from_the_fermi_level": {"−1.5 to 0 eV": 1.55, "−0.3 to 0 eV": 0.93, "0 to 0.3 eV": 0.46, "0 to 1.5 eV": 0.37}, "shares_at_the_fermi_level_percent": {"Pd 4d": 57, "Ni 3d": 24, "Mn 3d": 6, "the rest": 13}, "states_at_the_fermi_level_per_eV_per_atom_of_its_element": {"Mn 3d": 0.18, "Ni 3d": 1.48, "Pd 4d": 0.58}}, "ground_state": {"method": "r²SCAN", "program": "our DFT code", "energy_above_hull_meV_per_atom": 34, "magnetic_order": "antiferromagnetic", "kind_of_order_is_decided_in_this_method": false}, "notes_on_the_results": {"notes": ["Within 1.5 eV of the Fermi level the density of states, per eV and atom and averaged over about 0.1 eV, is highest (2.17) at −1.05 eV. Within 1.5 eV of the Fermi level it is lowest (0.23) at +1.10 eV.", "The remaining notes are on the crystal's structure and ground state.", "The magnetic order is undecided, since the lowest states are too close to rank with confidence."]}, "run_times": {"this_property": ["Our DFT code, r²SCAN single point with density of states (18 atoms, 225 k-points, 1,088-point k-mesh for the density of states, spin-polarised): 83 s on 16 vCPUs (AMD EPYC)."]}}